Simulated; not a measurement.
{"material": "amorphous Al oxynitride with 43% N", "nominal_atomic_percent": {"Al": 44.75, "N": 23.76, "O": 31.49}, "how_its_cells_were_made": "The learned potential PET-MAD-S 1.6 cooled 6 melts of about 98 atoms (starting temperature 3400 to 4100 K) at 76 to 270 K/ps, with its pressure corrected to DFT's, to 45% of their starting temperature, and then to 300 K in a few ps. VASP, in r²SCAN+rVV10 without spin, then relaxed each glass's atoms and volume at 0 K. Springs kept the hot anions from pairing. So fast a quench leaves more disorder than a real glass has, and the composition may really crystallise or unmix.", "cell": "Number 4 of 6. One cell's values scatter about the glass's.", "atoms_in_the_cell": {"Al": 43, "N": 23, "O": 30}, "structure": {"method": "A learned potential's quench, last relaxed in r²SCAN+rVV10 by our DFT code.", "cubic_cell_side_angstrom": 10.04, "positions_angstrom": {"Al": [[5.66, 0.12, 6.18], [8.73, 0.36, 7.11], [7.73, 7.79, 6.18], [1.55, 0.16, 8.31], [5.57, 7.54, 3.99], [0.88, 5.63, 3.63], [6.06, 2.89, 5.16], [4.05, 4.33, 8.28], [7.54, 9.08, 1.98], [9.54, 8.62, 9.62], [1.91, 8.48, 3.76], [1.18, 1.07, 5.11], [2.07, 0.32, 1.69], [3.47, 2.13, 6.09], [6.71, 6.02, 1.98], [0.62, 7.89, 6.73], [9.08, 3.0, 5.35], [3.29, 7.16, 9.17], [4.53, 8.02, 1.7], [9.55, 2.89, 8.23], [1.93, 2.44, 9.8], [5.18, 0.55, 3.3], [0.02, 3.19, 2.03], [7.36, 4.14, 0.05], [8.05, 0.43, 4.52], [5.15, 7.25, 7.09], [7.34, 0.67, 9.88], [6.18, 2.18, 8.07], [9.06, 7.48, 3.69], [7.63, 5.13, 4.38], [2.4, 4.64, 0.95], [4.62, 2.24, 0.66], [1.19, 7.51, 1.23], [4.85, 4.71, 3.22], [1.68, 3.87, 5.93], [3.29, 9.32, 6.17], [0.21, 5.55, 8.85], [7.27, 4.93, 7.39], [6.63, 7.46, 9.44], [4.2, 9.62, 9.02], [2.9, 6.45, 6.06], [2.77, 2.57, 2.93], [7.41, 2.64, 2.4]], "N": [[7.97, 1.67, 8.35], [6.73, 4.45, 2.94], [4.84, 8.03, 9.91], [0.78, 7.32, 3.0], [9.96, 9.21, 7.9], [2.12, 8.07, 5.58], [3.84, 6.11, 7.75], [6.65, 1.6, 3.94], [0.09, 3.65, 6.68], [5.8, 8.96, 2.74], [3.52, 3.49, 9.83], [5.0, 6.46, 2.62], [3.97, 1.34, 2.17], [1.45, 2.13, 1.58], [2.3, 0.72, 6.64], [5.29, 1.87, 6.55], [7.45, 3.98, 5.81], [9.4, 1.16, 5.57], [6.91, 6.81, 7.58], [2.19, 2.56, 4.69], [7.35, 9.56, 6.08], [4.74, 9.06, 7.31], [7.73, 8.88, 10.01]], "O": [[9.99, 6.92, 9.99], [9.35, 7.72, 5.57], [0.68, 1.7, 8.8], [2.87, 0.74, 9.66], [0.76, 9.22, 0.76], [9.26, 5.6, 4.11], [8.61, 9.25, 3.42], [7.95, 7.23, 2.25], [3.06, 3.59, 7.03], [6.8, 5.84, 0.23], [5.97, 3.98, 8.31], [5.5, 1.01, 9.4], [2.51, 8.63, 8.61], [7.63, 0.91, 1.54], [1.51, 0.13, 3.6], [9.09, 2.9, 3.51], [7.09, 6.89, 4.73], [8.55, 4.55, 8.66], [1.03, 4.18, 9.61], [2.49, 6.4, 0.53], [4.42, 9.96, 4.85], [4.59, 7.02, 5.4], [1.0, 4.67, 2.18], [6.22, 3.0, 0.81], [8.62, 3.42, 1.06], [3.44, 4.14, 2.36], [4.68, 3.85, 4.73], [2.01, 5.35, 5.0], [2.88, 8.64, 2.12], [0.98, 6.37, 7.51]]}}, "density": {"method": "The volume that VASP's r²SCAN+rVV10 gave after the learned potential's quench.", "known_error": "It was 4% from the measured density (root mean square) in 45 oxide glasses and dense films.", "g_per_cm3": 3.22}, "thermal_conductivity": {"method": "Calculated by the harmonic theory of Allen and Feldman, in r²SCAN+rVV10 without spin, by our plane-wave PAW DFT code. That relaxed the cell's atoms again at its volume, to 0.003 eV/Å, and found its force constants by perturbation theory, at 500 eV and Γ. They were interpolated to 4×4×4 wavevectors, with the long-ranged forces of the Born charges. A mode's diffusivity sums its couplings to the others by the heat flux, and we gave that sum's delta function a Gaussian's standard deviation of 1.7 meV, which is four spacings of the lower half of the modes. The modes have Bose–Einstein statistics, and the structure is frozen at every temperature. Anharmonicity, the long free paths of sound waves, any electrons' heat and a film's interfaces are left out.", "known_error": "It usually reads low, and it failed its check on films. For about 55 bulk oxide glasses at room temperature, it gave a median 0.8 of the measured value, and 0.65 to 1.1 for eight in ten. About a quarter of those were measured as diffusivities, which we multiplied by our own heat capacities. For 19 oxide and nitride films the median was 0.8 too, but that range was 0.5 to 1.6, and it predicted the changes between one laboratory's films no better than assuming none. In–Zn and In–Ga–Zn oxides read 0.45 to 0.75, and no oxide of Hf or Zr could be checked. Other temperatures are nearly unchecked, and the cold values can be much lower still, as Si₃N₄'s was at 100 K.", "cautions": ["Some of these results are doubtful; see the notes after them."], "at_300_k_w_per_m_k": 1.66, "along_x_y_and_z_at_300_k_w_per_m_k": [1.6, 1.72, 1.65], "by_temperature_w_per_m_k": {"100 K": 0.597, "150 K": 0.986, "200 K": 1.28, "250 K": 1.5, "300 K": 1.66, "400 K": 1.86, "500 K": 1.98, "600 K": 2.05}, "notes_on_the_results": {"cautions": ["In this cell, halving or doubling the Gaussian changes the value at 100 K by 13%."]}}, "dielectric_response": {"method": "Perturbation theory in r²SCAN+rVV10 by our DFT code, on a shifted 2×2×2 mesh, with the ions' part from the harmonic modes at Γ. One soft mode can dominate that part in a cell.", "known_error": "These weren't themselves checked against measurements. In 356 oxide cells both constants were a median 2% above those of a method in VASP, whose static constant erred by about 25% against measured oxides. That one was 1.6 to 1.8 times too high for five of nine films with much La or Zr, and only 0.4 to 0.6 of the four highest measured constants, those of Nb₂O₅, SrTa₂O₆, LaLuO₃ and a bismuth borate.", "electronic_dielectric_constant": 3.53, "static_dielectric_constant": 11.1, "mean_born_charges_e": {"Al": 2.7, "N": -2.34, "O": -2.08}}, "notes_on_the_results": {"remarks": ["1 of the 6 melts showed Bragg peaks at first, and ended amorphous only when cooled again, faster."]}, "run_times": ["r²SCAN+rVV10 relaxation, perturbation theory with a field and Allen–Feldman sums in our DFT code (96 atoms): 214 s on 16 vCPUs (AMD EPYC)."]}